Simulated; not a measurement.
{"formula": "KAuHfTe3", "space_group": "P2_1/m", "property": "Mössbauer parameters", "of": {"nucleus": "197Au"}, "method": {"name": "r²SCAN+rVV10", "program": "dft", "known_error": "Those of linear gold(I) were 11 to 38% too small, and those of square-planar gold(III) up to 1.9 mm/s off, most of all where the measured one is near zero."}, "notes": ["Spin–orbit coupling is left out, which can move the gradients at and beside Au, Hf and Te. In our tests it moved some heavy elements' by next to nothing, and Bi's in Bi₂Se₃ by over half.", "The remaining notes are on the crystal's structure and ground state.", "The ground state's two gaps alone don't show whether spin–orbit coupling has inverted the bands.", "Without spin–orbit coupling, a narrow gap in r²SCAN+rVV10 of a compound of Sb, Te, Hg or Tl can be too wide as well as too narrow."], "structure": {"cell": {"a": 8.615, "b": 4.152, "c": 10.675, "beta": 110.69}, "sites": [["K", "2e", 0.2424, 0.25, 0.2091], ["Au", "2e", 0.4182, 0.25, 0.8926], ["Hf", "2e", 0.7999, 0.25, 0.3268], ["Te", "2e", 0.4175, 0.25, 0.6385], ["Te", "2e", 0.7738, 0.25, 0.0563], ["Te", "2e", 0.9445, 0.25, 0.6253]], "relaxed_in": "r²SCAN+rVV10", "starting_structure": "a calculated one from the Open Quantum Materials Database"}, "values": {"sites": {"Au": {"isomer_shift_mm_per_s": null, "quadrupole_splitting_mm_per_s": 0.55, "Vzz_1e21_V_per_m2": 4.88, "asymmetry": 0.65, "Vzz_axis": "at 62° to its shortest bond (to Te)"}}}, "ground_state": {"method": "r²SCAN+rVV10", "program": "dft", "energy_above_hull_meV_per_atom": 0, "magnetic_order": "none"}, "notes_on_the_results": {"notes": ["The parameters are for atoms at rest. Velocities are for the γ ray of 77.3 keV. The splitting has the sign of eQVzz, for the ground level's tabulated quadrupole moment Q of +547 mb (Stone, IAEA, INDC(NDS)-0833, 2021).", "At Au the isomer shift comes out as −0.64 mm/s.", "By Löwdin's projections in the DFT code, Au's d orbitals hold 9.74 electrons, and dxy + dx²−y² − (dxz + dyz)/2 − dz² is 0.00, with z along the axis of Vzz. These counts move charge from anions to cations, so they compare only between sites with like neighbours, and to about 0.03 electron. A positive imbalance makes Vzz more positive, but uneven p orbitals, which aren't counted, often outweigh it.", "The isomer shift is against a source in Pt, from the density at the nucleus by a straight line that is fitted to the measured shifts of 12 sites. It misses those by nearly a fifth of their range, so the shift isn't given as a value."]}, "run_times": {"this_property": ["r²SCAN+rVV10 single point with electric field gradients (12 atoms, 120 k-points): 64 s on 4 vCPUs (Intel Xeon).", "r²SCAN+rVV10 single point (12 atoms, 120 k-points): 19 s on 16 vCPUs (Intel Xeon).", "Together these used 9.3 vCPU-minutes."]}}